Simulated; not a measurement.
{"material": "amorphous Al₃O₃N", "defect": "O in place of N", "method": "These results are calculated by density functional theory, in the hybrid HSE06 unless a key names another functional. The film is modelled by 6 periodic cells, with no surface, which were chosen from 12 for a low energy and a wide gap. First the learned potential PET-MAD-S 1.6 quenched them from the melt at about 60 K/ps, with springs to keep hot anions from pairing. r²SCAN then aged each by keeping whichever of over 100 local disturbances lowered it, and r²SCAN+rVV10 relaxed it to zero stress. Plain r²SCAN then relaxed its atoms once more. Each site is a random N atom of a cell. The film only relaxes about the defect, and isn't melted or annealed with it, so an impurity that was there during growth may be bonded otherwise. Our plane-wave PAW DFT code relaxed each charge at fixed volume and spin, first in r²SCAN (500 eV) from distorted starts and from the neighbouring charges' structures, and then in HSE06 (450 eV) from the best of those, at the k-point (¼, ¼, ¼), with Γ too for the band edges. Spin–orbit coupling and zero-point motion are left out. Charged cells have Kumagai and Oba's correction, and vertical levels that of Gake et al., both in our own code, with the film's dielectric constants from perturbation theory in r²SCAN, at Γ in one to three of its cells.", "known_error": "In our tests, mostly on vacancies, H and main-group guests in oxides and nitrides, a site's thermodynamic level in HSE06 moved by 0.05 eV in VASP at the same structures (root mean square), by 0.2 in a cell four times as large, and by 0.2 with 60% more starts, which moved a mean of six sites by 0.1. Most hardly moved, and a few by 1 eV or more. Those starts moved HSE06's vertical levels by 0.4 eV, and formation energies in both HSE06 and r²SCAN by 0.2, apart from two sites in Si₃N₄. Where we compared them, HSE06's gaps of such cells lay from about 1.5 eV under measured ones (SiO₂ and AlN) to about 1 over (Nb₂O₅), so whether a level near an edge is in a real film's gap isn't settled.", "check_against_measurements": "We found no measured level of an identified defect in an amorphous nitride. In HSE06, eleven vertical levels in amorphous oxides were 0.9 eV from measured absorption, photoemission and detrapping energies (root mean square), which misses our bar of 0.6, though an absorption also has the attraction that these leave out. The error in a change was 1.2 eV, against 2.1 for predicting none. HSE06's thermodynamic levels in two silicate glasses failed against redox potentials in melts: under 80% of pairs were in order, and changes were worse than predicting none. A melt compensates each charge and these cells don't, and the errors follow the defect's charge, by about 1 eV for each unit.", "definitions": "A level is the Fermi level at which two relaxed charges are equal in energy, whatever barrier lies between them. A vertical level keeps the atoms of its first charge, and has no attraction between electron and hole. Each method's edges are its own highest filled and lowest empty levels of the same cell with nothing added. They can be tail states, and they and the film's own traps can lie on the miscoordinated atoms that a fast quench leaves. U is the level at which a charge gains an electron less that at which it loses one. It is given only at sites where every carrier is on or beside the defect, so its mean needn't be the difference of the mean levels. A carrier counts as spread if under about half of it lies in a sphere of 15 atoms' volume. So small a cell can't hold a shallow, hydrogen-like state. A state with no unpaired electron is spin-restricted. Each method has its own state of each charge, which is the lowest that it found, except that one with a spread carrier has to be 0.7 eV lower to count, and one with a carrier trapped elsewhere 0.5 eV. Charges that weren't tried can be lower, as the film itself can trap further carriers. A bond is any contact within 0.45 Å of the covalent radii's sum that no third atom bridges at over 80°. Formation energies have the Fermi level at the method's own valence edge, and exchange atoms with O₂ molecules and N₂ molecules. They leave out what the glass itself gained, where undoing the defect shows a gain. An atom's spin or share is that in its Voronoi cell.", "charges_tried": ["+1", "0", "−1"], "site": "5 of 6", "place_angstrom": [9.12, 3.63, 8.21], "bonds_of_the_N_that_was_there_in_r2scan": "Al at 1.76, Al at 1.78, Al at 1.79 Å", "the_host_cells_atoms_by_number_of_bonds_in_r2scan": {"Al": {"4": 36, "5": 11, "6": 1}, "N": {"3": 1, "4": 15}, "O": {"2": 4, "3": 42, "4": 2}}, "structure_before_relaxing_made_from_the_r2scan_host": {"lattice_angstrom": [[10.747, 0.063, -0.013], [0.063, 10.607, -0.083], [-0.013, -0.084, 10.771]], "positions_angstrom": {"Al1": [4.97, 9.15, 8.51], "Al2": [7.06, 2.81, 0.68], "Al3": [4.66, 8.44, 1.82], "Al4": [0.0, 4.82, 3.97], "Al5": [1.04, 0.52, 3.96], "Al6": [10.38, 3.43, 6.96], "Al7": [1.44, 8.41, 1.84], "Al8": [4.09, 1.99, 5.47], "Al9": [0.85, 1.63, 9.69], "Al10": [5.42, 4.84, 6.06], "Al11": [10.29, 10.41, 0.1], "Al12": [6.52, 3.32, 3.67], "Al13": [8.09, 8.86, 5.52], "Al14": [4.03, 7.39, 6.82], "Al15": [5.73, 10.06, 4.16], "Al16": [8.5, 2.11, 8.92], "Al17": [7.48, 10.3, 1.66], "Al18": [2.21, 3.86, 5.64], "Al19": [1.38, 2.98, 1.75], "Al20": [2.85, 3.93, 10.62], "Al21": [6.45, 6.98, 9.17], "Al22": [5.55, 5.58, 1.44], "Al23": [3.93, 1.57, 8.52], "Al24": [3.11, 9.58, 5.5], "Al25": [1.36, 7.62, 8.22], "Al26": [2.93, 4.55, 7.99], "Al27": [8.13, 5.8, 4.82], "Al28": [8.09, 5.38, 10.43], "Al29": [6.74, 0.98, 6.61], "Al30": [8.04, 4.92, 7.69], "Al31": [2.77, 5.56, 2.85], "Al32": [5.24, 0.34, 0.28], "Al33": [8.39, 7.1, 2.32], "Al34": [9.85, 7.68, 10.35], "Al35": [8.19, 9.63, 8.49], "Al36": [1.31, 1.1, 6.67], "Al37": [2.24, 10.04, 9.14], "Al38": [3.59, 6.93, 9.96], "Al39": [9.07, 2.25, 4.69], "Al40": [5.78, 6.73, 4.04], "Al41": [5.72, 4.04, 9.25], "Al42": [9.47, 7.08, 7.56], "Al43": [1.74, 6.68, 5.58], "Al44": [10.71, 9.27, 6.23], "Al45": [2.51, 0.35, 1.35], "Al46": [9.08, 4.17, 2.27], "Al47": [4.35, 2.81, 2.24], "Al48": [9.7, 10.02, 3.06], "N49": [9.24, 5.75, 3.33], "N50": [5.91, 3.66, 1.81], "N51": [2.95, 3.99, 1.75], "N52": [4.0, 3.32, 9.25], "N53": [6.61, 4.83, 4.68], "N54": [4.24, -0.02, 9.52], "N55": [8.16, 6.39, 8.83], "N56": [1.42, 10.25, 5.49], "N57": [4.75, 7.25, 8.58], "N58": [3.85, 3.96, 6.37], "N59": [9.0, 8.8, 7.11], "N60": [6.22, 5.45, 10.39], "N61": [1.72, 5.2, 4.48], "N62": [1.32, 0.25, -0.03], "N63": [2.1, 1.23, 8.31], "O64": [7.52, 2.08, 5.53], "O65": [9.13, 9.28, 9.92], "O66": [1.01, 9.34, 7.9], "O67": [10.09, 1.07, 3.94], "O68": [2.93, 7.86, 5.21], "O69": [4.04, 9.2, 6.99], "O70": [0.74, 9.66, 2.88], "O71": [10.42, 1.7, 6.7], "O72": [3.06, 9.29, 1.68], "O73": [5.86, 9.45, 1.0], "O74": [5.13, 6.57, 5.79], "O75": [7.7, 0.71, 8.09], "O76": [1.78, 1.45, 2.58], "O77": [8.43, 8.83, 2.4], "O78": [6.71, 9.99, 5.69], "O79": [4.35, 7.02, 0.79], "O80": [6.93, 2.8, 9.66], "O81": [8.91, 5.81, 6.4], "O82": [6.84, 1.05, 0.6], "O83": [5.02, 1.48, 6.99], "O84": [0.05, 3.76, 2.51], "O85": [1.3, 4.02, 7.21], "O86": [2.51, 6.42, 7.27], "O87": [9.2, 0.27, 1.57], "O88": [2.66, 5.43, 9.67], "O89": [10.09, 3.72, 5.17], "O90": [0.35, 7.38, 6.38], "O91": [10.68, 6.99, 8.93], "O92": [6.71, 6.59, 2.32], "O93": [8.23, 2.95, 3.2], "O94": [8.49, 3.98, 0.65], "O95": [4.47, 5.87, 3.07], "O96": [2.22, 2.11, 5.33], "O97": [6.73, 0.32, 3.23], "O98": [5.18, 8.48, 3.53], "O99": [2.46, 8.22, 9.53], "O100": [0.21, 8.56, 0.61], "O101": [9.58, 9.32, 4.72], "O102": [4.84, 2.6, 3.97], "O103": [6.29, 4.57, 7.62], "O104": [1.75, 6.79, 2.25], "O105": [9.85, 1.3, 9.79], "O106": [1.32, 3.09, -0.06], "O107": [6.67, 8.85, 8.88], "O108": [7.43, 7.43, 4.73], "O109": [4.07, 1.28, 1.29], "O110": [8.97, 6.67, 0.65], "O111": [4.11, 0.18, 4.8], "O112": [9.12, 3.63, 8.21]}}, "gap_in_hse06_ev": 4.52, "gap_in_r2scan_ev": 3.7, "levels": [{"charges": "+1/0", "above_valence_edge_in_hse06_ev": 4.14, "below_conduction_edge_in_hse06_ev": 0.38, "above_valence_edge_in_r2scan_ev": 3.47, "notes_on_hse06": ["Here a carrier lies mainly on the film's atoms beyond the defect's first neighbours at charge 0, in a trap that the film has anyway or that the defect made."]}, {"charges": "0/−1", "above_valence_edge_in_hse06_ev": 3.93, "below_conduction_edge_in_hse06_ev": 0.59, "above_valence_edge_in_r2scan_ev": 3.37, "notes_on_hse06": ["Here a carrier lies mainly on the film's atoms beyond the defect's first neighbours at charge 0 and −1, in a trap that the film has anyway or that the defect made."]}, {"charges": "+1/−1", "above_valence_edge_in_hse06_ev": 4.04, "below_conduction_edge_in_hse06_ev": 0.49, "above_valence_edge_in_r2scan_ev": 3.42, "notes_on_hse06": ["Here a carrier lies mainly on the film's atoms beyond the defect's first neighbours at charge −1, in a trap that the film has anyway or that the defect made."]}], "states_in_hse06": [{"charge": "+1", "unpaired_electrons": 0, "lowest_of_the_charges_tried_at_fermi_levels": "below 4.04 eV", "formation_energy_in_hse06_ev": -6.07, "formation_energy_in_r2scan_ev": -5.46, "correction_included_in_hse06_ev": 0.19, "bonds_of_the_added_O": "Al at 1.75, Al at 1.78, Al at 1.79 Å", "unpaired_electrons_tried_in_either_method": [0], "starts": {"HSE06": 1, "r²SCAN": 8}, "largest_force_ev_per_angstrom": 0.02, "relaxed_positions_of_atoms_that_moved_over_0.15_angstrom": {"Al4": [0.32, 5.6, 3.27], "Al5": [1.06, 0.81, 4.2], "Al6": [10.44, 3.23, 6.94], "Al16": [8.61, 2.04, 8.84], "Al18": [2.03, 3.8, 5.56], "Al33": [8.3, 7.22, 2.28], "Al36": [1.05, 0.49, 7.26], "Al37": [2.38, 10.05, 9.37], "Al44": [10.63, 9.13, 6.0], "Al45": [2.4, 0.32, 1.57], "N49": [9.26, 5.91, 3.26], "N63": [2.16, 1.21, 8.47], "O66": [1.06, 9.47, 8.05], "O67": [10.03, 1.02, 4.08], "O70": [0.83, 9.79, 2.92], "O71": [10.36, 1.52, 7.3], "O76": [1.65, 1.57, 2.61], "O80": [7.12, 2.88, 9.62], "O84": [0.13, 4.06, 2.34], "O89": [10.09, 3.47, 5.28], "O96": [2.15, 2.1, 5.1], "O101": [9.56, 9.16, 4.59], "O104": [1.5, 6.72, 2.4], "O105": [9.88, 1.43, 9.93], "O110": [8.88, 6.81, 0.6], "O112": [9.07, 3.57, 8.02]}}, {"charge": "0", "unpaired_electrons": 1, "carriers": "some trapped elsewhere in the film", "formation_energy_in_hse06_ev": -1.93, "formation_energy_in_r2scan_ev": -1.99, "bonds_of_the_added_O": "Al at 1.75, Al at 1.78, Al at 1.80 Å", "atoms_with_most_spin": [{"atom": "Al4", "spin": 0.27, "from_the_added_atom_angstrom": 5.6, "bonds": "N at 1.86, O at 1.89, N at 1.90, O at 1.91 Å"}, {"atom": "Al43", "spin": 0.23, "from_the_added_atom_angstrom": 5.2, "bonds": "O at 1.74, O at 1.80, N at 1.86, O at 1.96 Å"}], "other_minima": [{"uncorrected_energy_over_this_in_hse06_ev": 0.68, "unpaired_electrons": 1}], "unpaired_electrons_tried_in_either_method": [1], "starts": {"HSE06": 3, "r²SCAN": 21}, "largest_force_ev_per_angstrom": 0.026, "relaxed_positions_of_atoms_that_moved_over_0.15_angstrom": {"Al4": [0.34, 5.77, 3.37], "Al5": [1.07, 0.84, 4.23], "Al6": [10.47, 3.24, 6.95], "Al7": [1.44, 8.42, 2.0], "Al9": [0.94, 1.64, 9.85], "Al16": [8.69, 2.03, 8.8], "Al18": [2.09, 3.81, 5.56], "Al19": [1.43, 3.13, 1.78], "Al33": [8.31, 7.22, 2.27], "Al36": [1.02, 0.48, 7.31], "Al37": [2.38, 10.04, 9.39], "Al44": [10.6, 9.12, 5.98], "Al45": [2.39, 0.31, 1.62], "Al46": [9.18, 4.27, 2.34], "N49": [9.22, 5.91, 3.24], "N56": [1.3, 10.26, 5.62], "N62": [1.34, 0.25, 0.12], "N63": [2.15, 1.22, 8.49], "O66": [1.07, 9.49, 8.12], "O70": [0.87, 9.84, 2.93], "O71": [10.34, 1.54, 7.36], "O76": [1.67, 1.61, 2.63], "O80": [7.17, 2.87, 9.61], "O84": [0.18, 4.14, 2.38], "O89": [10.09, 3.48, 5.3], "O90": [0.41, 7.43, 6.57], "O96": [2.18, 2.1, 5.13], "O100": [0.18, 8.6, 0.8], "O101": [9.51, 9.24, 4.61], "O104": [1.6, 6.68, 2.29], "O105": [9.9, 1.43, 9.95], "O109": [4.0, 1.21, 1.41], "O110": [8.88, 6.82, 0.6], "O112": [9.11, 3.6, 8.04]}}, {"charge": "−1", "unpaired_electrons": 0, "carriers": "some trapped elsewhere in the film", "lowest_of_the_charges_tried_at_fermi_levels": "above 4.04 eV", "formation_energy_in_hse06_ev": 2.01, "formation_energy_in_r2scan_ev": 1.38, "correction_included_in_hse06_ev": 0.32, "bonds_of_the_added_O": "Al at 1.75, Al at 1.77, Al at 1.80 Å", "trapped_pairs": [{"what": "a pair of electrons", "mainly_on": [{"atom": "Al43", "share": 0.27, "from_the_added_atom_angstrom": 5.6, "bonds": "O at 1.74, O at 1.85, N at 1.90 Å"}, {"atom": "Al7", "share": 0.17, "from_the_added_atom_angstrom": 7.4, "bonds": "O at 1.81, O at 1.86, O at 1.89, O at 1.89 Å"}, {"atom": "Al4", "share": 0.11, "from_the_added_atom_angstrom": 5.8, "bonds": "O at 1.87, N at 1.88, O at 1.88, N at 1.91 Å"}]}], "unpaired_electrons_tried_in_either_method": [0, 2], "starts": {"HSE06": 1, "r²SCAN": 33}, "largest_force_ev_per_angstrom": 0.01, "relaxed_positions_of_atoms_that_moved_over_0.15_angstrom": {"Al4": [0.36, 5.77, 3.09], "Al5": [1.04, 0.92, 4.22], "Al6": [10.45, 3.26, 6.89], "Al7": [1.33, 8.25, 2.25], "Al9": [0.96, 1.6, 9.86], "Al16": [8.72, 2.01, 8.78], "Al18": [2.05, 3.94, 5.47], "Al20": [3.06, 3.77, 10.57], "Al23": [3.99, 1.47, 8.61], "Al26": [2.74, 4.77, 7.79], "Al31": [2.88, 5.46, 2.75], "Al32": [5.11, 0.31, 0.41], "Al34": [9.97, 7.76, 10.42], "Al36": [1.05, 0.51, 7.31], "Al37": [2.38, 9.99, 9.42], "Al39": [8.93, 2.29, 4.65], "Al41": [5.85, 3.92, 9.25], "Al43": [1.48, 7.06, 4.95], "Al44": [10.58, 9.19, 6.0], "Al45": [2.23, 0.17, 1.74], "N49": [9.23, 5.87, 3.2], "N51": [3.08, 3.94, 1.7], "N52": [4.34, 2.98, 9.57], "N54": [4.26, -0.16, 9.6], "N55": [8.18, 6.25, 8.77], "N56": [1.3, 10.31, 5.6], "N61": [1.77, 5.3, 4.29], "N62": [1.33, 0.21, 0.14], "N63": [2.17, 1.21, 8.5], "O66": [1.06, 9.49, 8.07], "O70": [0.87, 9.97, 2.86], "O71": [10.35, 1.56, 7.33], "O72": [2.98, 9.08, 1.88], "O76": [1.66, 1.64, 2.64], "O80": [7.26, 2.85, 9.61], "O84": [0.14, 4.07, 2.3], "O88": [2.85, 5.23, 9.56], "O89": [10.02, 3.49, 5.26], "O96": [2.15, 2.2, 5.13], "O100": [0.15, 8.56, 0.9], "O104": [1.62, 6.45, 1.9], "O105": [9.92, 1.4, 9.94], "O109": [3.93, 1.08, 1.52], "O110": [8.91, 6.78, 0.57], "O112": [9.12, 3.59, 8.01]}}]}